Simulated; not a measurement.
{"formula": "BeTe", "space_group": "P6_3/mmc", "property": "electric field gradients and quadrupole couplings", "method": {"name": "r²SCAN", "program": "dft", "known_error": "In our tests on 74 crystals, 83 quadrupole couplings of various elements lay typically 10% from the measured ones, and within 25% four times in five, though small ones can be far off."}, "notes": ["The gradients are for atoms at rest. Vzz is the tensor's principal value of largest size. A coupling is the size of eQVzz/h, for the isotope's tabulated quadrupole moment Q (Stone, IAEA, INDC(NDS)-0833, 2021).", "Spin–orbit coupling is left out, which can move the gradients at and beside Te. In our tests it moved some heavy elements' by next to nothing, and Bi's in Bi₂Se₃ by over half."], "caution": "Some of these results are doubtful; see the notes after them.", "values": {"sites": {"Be": {"Vzz_1e21_V_per_m2": 0.08, "asymmetry": 0.0, "Vzz_axis": "along c (towards a neighbouring Be)", "isotope": "9Be", "quadrupole_coupling_size_MHz": 0.109, "highest_NQR_line_MHz": 0.054}, "Te": {"Vzz_1e21_V_per_m2": null}}}, "structure": {"cell": {"a": 3.862, "c": 6.011}, "sites": [["Be", "2a", 0, 0, 0], ["Te", "2c", "1/3", "2/3", 0.25]], "relaxed_in": "r²SCAN", "starting_structure": "a calculated one from the Materials Cloud three-dimensional crystals database, as copied in the data set Massive Atomic Diversity"}, "ground_state": {"method": "r²SCAN", "program": "dft", "energy_above_hull_meV_per_atom": 568, "magnetic_order": "none"}, "notes_on_the_results": {"notes": ["In 10²¹ V/m², Vzz comes out as −0.8 (asymmetry 0.00) at Te. That isn't given as a value, since it changes much with the k-points.", "The remaining notes are on the crystal's structure and ground state.", "The crystal lies 568 meV per atom above another structure of this formula, one from the Materials Project in space group F-43m."]}, "run_times": {"this_property": ["r²SCAN single point with electric field gradients (4 atoms, 15,979 k-points): 8 s on 16 vCPUs (AMD EPYC).", "r²SCAN single point with electric field gradients (4 atoms, 6,174 k-points): 11 s on 4 vCPUs (AMD EPYC).", "Together these used 2.9 vCPU-minutes."]}}